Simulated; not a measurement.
{"material": "NiAl(110) on NbC(001) (rock salt structure)", "family": "metal films on conducting carbides and nitrides", "design": {"metal": "NiAl(110)", "substrate": "NbC(001)"}, "interface": "NiAl(110) on NbC(001) (rock salt structure)", "metal_structure": "caesium chloride", "model": "A clean film on a clean face, at 0 K. It is strained to a common cell with at least six of its atoms to a layer, and never to a smaller one or a multiple of that, even where the two lattices match, so it usually meets the face at many different sites. The work of adhesion is the work to part them, or twice the metal's surface energy if that is less. The contact angle follows from it by the Young–Dupré equation.", "method": "r²SCAN+rVV10 with PAW at 450 eV, in the DFT code. The learned potential PET-MAD searched for the face's reconstruction and the film's placing, and DFT relaxed the lowest that it found, with the ceramic's lower half held and the film's outer layers rigid. There is no dipole correction. Each material's crystal and surface energy, and an insulator's band edges, were calculated once beforehand, and aren't among this design's timed runs.", "check_against_measurements": {"summary": "The work of adhesion was compared with published wetting, mostly read at second hand (Samsonov 1980, Xiao 1996, Nicholas 1998, Frage 2002, and others). Nearly all is of liquid drops, whose works were divided by 0.78, the median ratio of the liquids' measured tensions to the calculated surface energies. Only six pairs on these crystals were scored, too few for a verdict. Changes between Ag, Cu, Co and Ni on TiN were 0.89 J/m² off, against 1.68 for predicting none. The one change of substrate was 2.7 J/m² off, against a single doubtful angle for Co on ZrN, so the least change is supported only for a change of metal. On TiN and TiC, Ag, Cu, Co and Sn came out 0.5 to 1.2 J/m² too high. Pairs that reacted in the laboratory or were disputed were left out, though some are allowed here, such as Co on TiC. The angle was not scored, and the height is unchecked. Those six are all on the rock salt structure. Two that were found later, Cu on Mo₂C and Ag on Ti₂SnC, were missed by 0.1 and 0.2 J/m². The second was calculated to wet fully, so its value is just twice silver's surface energy. The other structures are unchecked, as are films of Sb, Bi and compounds.", "properties": {"work of adhesion": {"bar": "missed, with an error in a change of 1.30 J/m² where at most 0.45 was allowed, on 4 independent changes where 8 were needed", "least_change_taken_as_resolved": "1.5 J/m²"}}}, "warnings": ["The film is perfectly ordered, and none of its elements is let gather at a face. Its contact angle is only formal."], "work_of_adhesion_J_per_m2": 2.18, "work_to_part_J_per_m2": 2.18, "work_to_part_before_sides_relax_J_per_m2": 3.0, "work_to_part_by_PET_MAD_J_per_m2": 1.61, "given_back_as_sides_relax_J_per_m2": {"film": 0.6, "ceramic": 0.22}, "contact_angle_degrees": 85, "metal_surface_energy_J_per_m2": 2.0, "ceramic_surface_energy_mean_of_both_faces_J_per_m2": 1.97, "first_layer_above_highest_ceramic_atom_angstrom": 1.94, "first_layer_to_nearest_ceramic_atom": {"Al–Nb": {"least_angstrom": 2.7, "mean_angstrom": 2.79, "film_atoms": 5, "film_atoms_near_the_least": 5, "near_means_within_angstrom": 0.35}, "Al–C": {"least_angstrom": 2.25, "mean_angstrom": 2.52, "film_atoms": 5, "film_atoms_near_the_least": 4, "near_means_within_angstrom": 0.35}, "Ni–Nb": {"least_angstrom": 2.57, "mean_angstrom": 2.71, "film_atoms": 5, "film_atoms_near_the_least": 5, "near_means_within_angstrom": 0.35}, "Ni–C": {"least_angstrom": 1.94, "mean_angstrom": 2.34, "film_atoms": 5, "film_atoms_near_the_least": 3, "near_means_within_angstrom": 0.35}}, "in_the_top_angstrom_of_a_cell_of_the_bare_face": "1 C and 1 Nb", "area_angstrom2": 60.1, "film_principal_strains": [0.0507, -0.0094], "angle_as_laid_between_film_shortest_in_plane_bond_and_face_shortest_repeat_degrees": 7.1, "k_mesh": [4, 3, 1], "crystals": ["NiAl is indexed in Pm-3m, with a = 2.857 Å, as DFT relaxed it. It started from the Crystallography Open Database's entry 9008802, which PET-MAD relaxed first."], "structure_relaxed_by_PET_MAD": {"cell_angstrom": [[3.165, 6.329, 0.0], [-6.329, 6.329, 0.0], [0.0, 0.0, 26.076]], "elements": ["Nb", "Nb", "Nb", "Nb", "Nb", "Nb", "C", "C", "C", "C", "C", "C", "Nb", "Nb", "Nb", "Nb", "Nb", "Nb", "C", "C", "C", "C", "C", "C", "Nb", "Nb", "Nb", "Nb", "Nb", "Nb", "C", "C", "C", "C", "C", "C", "Nb", "Nb", "Nb", "Nb", "Nb", "Nb", "C", "C", "C", "C", "C", "C", "Al", "Al", "Al", "Al", "Al", "Ni", "Ni", "Ni", "Ni", "Ni", "Al", "Al", "Al", "Al", "Al", "Ni", "Ni", "Ni", "Ni", "Ni", "Al", "Al", "Al", "Al", "Al", "Ni", "Ni", "Ni", "Ni", "Ni", "Al", "Al", "Al", "Al", "Al", "Ni", "Ni", "Ni", "Ni", "Ni"], "positions_angstrom": [[-1.583, 4.746, 5.676], [-1.583, 7.911, 5.676], [-1.583, 11.076, 5.676], [-4.747, 7.911, 5.676], [1.582, 4.746, 5.676], [1.582, 7.911, 5.676], [-3.165, 6.328, 5.5], [-3.165, 9.492, 5.5], [3.164, 6.328, 5.5], [-0.001, 3.163, 5.5], [-0.001, 6.328, 5.5], [-0.001, 9.492, 5.5], [-3.164, 3.164, 7.774], [-3.164, 6.329, 7.774], [-3.164, 9.494, 7.774], [0.0, 0.0, 7.774], [0.0, 3.164, 7.774], [0.0, 6.329, 7.774], [-1.582, 4.747, 7.774], [-1.582, 7.911, 7.774], [-4.747, 4.747, 7.774], [-4.747, 7.911, 7.774], [1.582, 4.747, 7.774], [-1.582, 1.582, 7.774], [-1.608, 4.745, 10.006], [-1.578, 7.91, 10.006], [-4.715, 4.728, 9.992], [-4.762, 7.921, 9.983], [1.569, 4.76, 9.979], [-1.575, 1.606, 10.012], [-3.173, 6.34, 9.989], [-3.168, 9.497, 9.981], [0.006, -0.009, 10.004], [-0.005, 3.177, 9.999], [-0.004, 6.333, 10.016], [-3.162, 3.152, 10.067], [-3.179, 3.155, 12.246], [-3.188, 6.372, 12.12], [-3.176, 9.512, 12.097], [-6.326, 6.329, 12.127], [-0.013, 3.172, 12.134], [0.001, 6.3, 12.143], [-1.591, 4.766, 12.537], [-1.611, 7.903, 12.319], [-1.599, 11.044, 12.313], [-4.762, 7.924, 12.532], [1.594, 4.775, 12.275], [1.605, 7.905, 12.346], [-1.985, 10.55, 14.409], [-4.047, 14.238, 14.419], [-5.793, 18.016, 14.565], [-1.423, 15.456, 14.503], [-6.445, 13.02, 14.823], [-2.12, 7.971, 14.256], [-4.489, 11.498, 14.212], [-6.15, 15.543, 14.838], [-1.608, 13.089, 14.41], [-3.728, 16.831, 14.517], [-7.496, 14.906, 16.589], [-3.027, 12.378, 16.407], [-4.846, 16.196, 16.617], [-0.443, 13.649, 16.49], [-5.513, 11.09, 16.521], [-3.325, 9.882, 16.497], [-5.157, 13.726, 16.614], [-0.85, 11.148, 16.509], [-2.66, 14.852, 16.476], [-4.607, 18.656, 16.606], [-2.047, 10.478, 18.556], [-3.946, 14.275, 18.556], [-5.844, 18.073, 18.556], [-1.414, 15.541, 18.556], [-6.477, 13.009, 18.556], [-2.363, 7.946, 18.556], [-4.262, 11.744, 18.556], [-6.161, 15.541, 18.556], [-1.73, 13.009, 18.556], [-3.629, 16.807, 18.556], [-7.426, 14.908, 20.576], [-2.996, 12.376, 20.576], [-4.895, 16.174, 20.576], [-0.464, 13.642, 20.576], [-5.528, 11.111, 20.576], [-3.313, 9.845, 20.576], [-5.211, 13.642, 20.576], [-0.781, 11.111, 20.576], [-2.68, 14.908, 20.576], [-4.578, 18.706, 20.576]]}, "structure_relaxed_by_DFT": {"cell_angstrom": [[3.165, 6.329, 0.0], [-6.329, 6.329, 0.0], [0.0, 0.0, 26.076]], "elements": ["Nb", "Nb", "Nb", "Nb", "Nb", "Nb", "C", "C", "C", "C", "C", "C", "Nb", "Nb", "Nb", "Nb", "Nb", "Nb", "C", "C", "C", "C", "C", "C", "Nb", "Nb", "Nb", "Nb", "Nb", "Nb", "C", "C", "C", "C", "C", "C", "Nb", "Nb", "Nb", "Nb", "Nb", "Nb", "C", "C", "C", "C", "C", "C", "Al", "Al", "Al", "Al", "Al", "Ni", "Ni", "Ni", "Ni", "Ni", "Al", "Al", "Al", "Al", "Al", "Ni", "Ni", "Ni", "Ni", "Ni", "Al", "Al", "Al", "Al", "Al", "Ni", "Ni", "Ni", "Ni", "Ni", "Al", "Al", "Al", "Al", "Al", "Ni", "Ni", "Ni", "Ni", "Ni"], "positions_angstrom": [[-1.583, 4.746, 5.676], [-1.583, 7.911, 5.676], [-1.583, 11.076, 5.676], [-4.747, 7.911, 5.676], [1.582, 4.746, 5.676], [1.582, 7.911, 5.676], [-3.165, 6.328, 5.5], [-3.165, 9.492, 5.5], [3.164, 6.328, 5.5], [-0.001, 3.163, 5.5], [-0.001, 6.328, 5.5], [-0.001, 9.492, 5.5], [-3.164, 3.164, 7.774], [-3.164, 6.329, 7.774], [-3.164, 9.494, 7.774], [0.0, 0.0, 7.774], [0.0, 3.164, 7.774], [0.0, 6.329, 7.774], [-1.582, 4.747, 7.774], [-1.582, 7.911, 7.774], [-4.747, 4.747, 7.774], [-4.747, 7.911, 7.774], [1.582, 4.747, 7.774], [-1.582, 1.582, 7.774], [-1.602, 4.75, 9.977], [-1.576, 7.905, 9.994], [-4.719, 4.727, 9.979], [-4.744, 7.913, 9.958], [1.56, 4.751, 9.961], [-1.579, 1.61, 10.006], [-3.162, 6.336, 10.005], [-3.162, 9.501, 9.992], [-0.004, -0.002, 10.011], [-0.008, 3.171, 10.027], [-0.002, 6.332, 10.042], [-3.162, 3.158, 10.086], [-3.172, 3.165, 12.288], [-3.218, 6.361, 12.142], [-3.189, 9.522, 12.112], [-6.32, 6.33, 12.134], [0.026, 3.155, 12.158], [-0.005, 6.298, 12.184], [-1.58, 4.762, 12.471], [-1.623, 7.899, 12.222], [-1.602, 11.028, 12.253], [-4.752, 7.907, 12.557], [1.6, 4.784, 12.226], [1.615, 7.916, 12.281], [-1.97, 10.546, 14.424], [-4.061, 14.229, 14.44], [-5.783, 18.041, 14.601], [-1.394, 15.434, 14.554], [-6.418, 12.991, 14.854], [-1.998, 7.944, 14.124], [-4.487, 11.46, 14.157], [-6.138, 15.543, 14.832], [-1.644, 13.083, 14.451], [-3.733, 16.814, 14.531], [-7.502, 14.896, 16.58], [-3.029, 12.368, 16.426], [-4.839, 16.189, 16.622], [-0.433, 13.638, 16.507], [-5.508, 11.078, 16.526], [-3.335, 9.904, 16.531], [-5.167, 13.748, 16.64], [-0.844, 11.129, 16.528], [-2.639, 14.818, 16.5], [-4.594, 18.635, 16.632], [-2.038, 10.464, 18.564], [-3.936, 14.262, 18.564], [-5.835, 18.059, 18.564], [-1.405, 15.528, 18.564], [-6.468, 12.996, 18.564], [-2.354, 7.933, 18.564], [-4.253, 11.73, 18.564], [-6.151, 15.528, 18.564], [-1.721, 12.996, 18.564], [-3.62, 16.794, 18.564], [-7.417, 14.895, 20.584], [-2.987, 12.363, 20.584], [-4.886, 16.161, 20.584], [-0.455, 13.629, 20.584], [-5.518, 11.097, 20.584], [-3.303, 9.832, 20.584], [-5.202, 13.629, 20.584], [-0.772, 11.097, 20.584], [-2.67, 14.895, 20.584], [-4.569, 18.692, 20.584]]}, "notes_on_the_results": {"warnings": ["The ceramic's top, from which the height is taken, is at its highest C, and 0.28 Å above the bare face's. Of the atoms in its outer 1 Å, 2 of 6 C have risen by 0.20 to 0.28 Å and 1 of 6 Nb has risen by 0.18 Å. The rest have kept their heights within 0.1 Å."]}, "run_times": ["search of a film's placings with PET-MAD (88 atoms): 53 s on 16 vCPUs (AMD EPYC).", "r²SCAN+rVV10 relaxation of a slab, 5 runs (40 to 88 atoms): 51 to 276 s each on 16 vCPUs (AMD EPYC, Intel Xeon)."]}